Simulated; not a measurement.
{"formula": "BaF3", "space_group": "R-3m", "property": "refractive index and optical absorption", "method": {"name": "r²SCAN by independent particles, moved to HSE06's gap, without excitons, local fields, phonons or spin–orbit coupling", "program": "dft", "known_error": "We have no test on magnets, and in our tests on 54 other crystals with direct gaps over 1.2 eV, it missed the refractive index measured below the gap by 3% on average."}, "notes": ["In a magnet one shift for all transitions is crude, and those within an ion's own shell, which colour many such crystals, are missing.", "The onsets share the error of HSE06's gap. We have no test on such magnets, and in our tests on 44 magnetic insulators of 3d metals HSE06 missed the measured gap by 0.7 eV on average.", "The remaining notes are on the crystal's structure and ground state.", "Where the moments lie on non-metals, the gap in r²SCAN can be far narrower than a hybrid functional's.", "r²SCAN can choose the wrong magnetic order, or give one to a crystal that really has none."], "caution": "The crystal's structure or ground state is in some doubt; see the notes after the results.", "structure": {"cell": {"a": 4.618, "c": 9.786}, "sites": [["Ba", "3a", 0, 0, 0], ["F", "3b", 0, 0, 0.5], ["F", "6c", 0, 0, 0.2732]], "relaxed_in": "r²SCAN", "starting_structure": "a calculated one from the Materials Project"}, "values": {"refractive_index_at_long_wavelengths": 1.88, "electronic_permittivity": 3.79, "refractive_index_at_589_nm": 2.1, "refractive_index_at_589_nm_by_polarisation": {"across c": 1.55, "along c": 3.2}, "birefringence_at_long_wavelengths": 1.039, "birefringence_at_589_nm": 1.648, "abbe_number": 3.6, "onset_of_direct_absorption_at_1_per_μm_eV": 2.99, "onset_above_band_gap_eV": 0.02, "onset_of_direct_absorption_at_10_per_μm_eV": 2.99, "direct_absorption_at_589_nm_per_μm": 0, "efficiency_of_an_ideal_solar_cell_0.5_μm_thick_by_direct_absorption_percent": 4.7}, "ground_state": {"method": "r²SCAN", "program": "dft", "energy_above_hull_meV_per_atom": 13, "magnetic_order": "antiferromagnetic", "kind_of_order_is_decided_in_this_method": false}, "notes_on_the_results": {"notes": ["Every transition is moved up by 1.27 eV, which makes the least direct gap 2.99 eV, as in HSE06. The band gap in HSE06 is 2.97 eV, and without phonons nothing is absorbed between the two.", "The transition across r²SCAN's least direct gap is weak: its Kane energy 2|p|²/m is 0.47 eV, as a mean over polarisations (0.00 across c and 1.4 along c). No transition at that point up to 3.0 eV higher has a mean Kane energy of 1 eV. But absorption is strong just above that gap, so the transition across the least direct gap doesn't describe the edge.", "The polarisations' onsets lie close together: their spread, from where one reaches 1 per μm to where all do, is 0.07 eV.", "Up to 10 eV, the mean ε₂, smoothed by 0.1 eV, has a peak of 20 at 3.1 eV.", "The mean indices, the absorption, its onsets and the efficiency are from n and k averaged over the three principal polarisations, whose permittivities are the eigenvalues of the complex tensor. The electronic permittivity is the mean of those eigenvalues in the static limit, and so needn't be the mean index squared.", "Sunlight (AM1.5G) offers 2.0 mA/cm² above the band gap of 2.97 eV, of which a film 500 nm thick on a mirror, with no reflection at its front, absorbs 1.9. With only the radiative loss of a perfect absorber with that gap, a film's efficiency would be 4.7%.", "At photon energies where a polarisation has a negative ε₁ and an ε₂ under 0.05, it reflects light and hardly absorbs it, so its k counts as zero in the absorption, the onsets and the efficiency.", "The remaining notes are on the crystal's structure and ground state.", "The crystal's relaxation began in space group I4/mmm with 4 atoms in the primitive cell, and didn't keep that symmetry.", "The magnetic order is undecided, since the lowest states are too close to rank with confidence.", "The gap depends on the order: in r²SCAN and on the same k-points, another state, with a net moment of 1.0 μB per formula unit, has a gap that is 0.25 eV narrower."]}, "run_times": {"this_property": ["HSE06 single point with band energies (8 atoms, 75 k-points, bands at 13 k-points, spin-polarised): 27 s on 16 vCPUs (AMD EPYC).", "r²SCAN single point with independent-particle optics (8 atoms, 2,048 k-points, 67 bands, k·p interpolation between the k-points, spin-polarised): 46 s on 16 vCPUs (AMD EPYC).", "r²SCAN single point with independent-particle optics (8 atoms, 2,048 k-points, 1 k-point for the optics, 23 empty bands, spin-polarised): 44 s on 16 vCPUs (AMD EPYC).", "Together these used 31 vCPU-minutes."]}}